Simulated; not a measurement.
{"formula": "Y6BiSb2As3", "space_group": "C2/m", "property": "electric field gradients and quadrupole couplings", "method": {"name": "r²SCAN+rVV10", "program": "dft", "known_error": "In our tests on 74 crystals, 83 quadrupole couplings of various elements lay typically 10% from the measured ones, and within 25% four times in five, though small ones can be far off."}, "notes": ["The gradients are for atoms at rest. Vzz is the tensor's principal value of largest size. A coupling is the size of eQVzz/h, for the isotope's tabulated quadrupole moment Q (Stone, IAEA, INDC(NDS)-0833, 2021, and for Bi arXiv:2503.19488). A site's number counts its element's sites in the structure's order. The gradients are calculated with harder PAW data than usual, which can change the gradients at elements other than Bi by about a tenth.", "Spin–orbit coupling is left out, which can move the gradients at and beside Bi and Sb. In our tests it moved some heavy elements' by next to nothing, and Bi's in Bi₂Se₃ by over half."], "caution": "Some of these results are doubtful; see the notes after them.", "values": {"sites": {"Y1": {"Vzz_1e21_V_per_m2": 0.13, "asymmetry": 0.39}, "Y2": {"Vzz_1e21_V_per_m2": 0.09, "asymmetry": 0.01}, "Y3": {"Vzz_1e21_V_per_m2": 0.1, "asymmetry": 0.56}, "Bi": {"Vzz_1e21_V_per_m2": -2.52, "asymmetry": 0.33, "Vzz_axis": "at 51° to its shortest bond (to Y)", "isotope": "209Bi", "quadrupole_coupling_size_MHz": 25.8, "highest_NQR_line_MHz": 4.26}, "Sb": {"Vzz_1e21_V_per_m2": null}, "As1": {"Vzz_1e21_V_per_m2": -1.26, "asymmetry": 0.57, "isotope": "75As", "quadrupole_coupling_size_MHz": 9.51, "highest_NQR_line_MHz": 5.01}, "As2": {"Vzz_1e21_V_per_m2": -1.04, "asymmetry": 0.17, "isotope": "75As", "quadrupole_coupling_size_MHz": 7.84, "highest_NQR_line_MHz": 3.94}}}, "structure": {"cell": {"a": 18.581, "b": 4.228, "c": 8.538, "beta": 104.02}, "sites": [["Y", "4i", 0.1634, 0, 0.5924], ["Y", "4i", 0.1719, 0, 0.0747], ["Y", "4i", 0.4961, 0, 0.2632], ["Bi", "2a", 0, 0, 0], ["Sb", "4i", 0.3335, 0, 0.667], ["As", "2c", 0, 0, 0.5], ["As", "4i", 0.3335, 0, 0.1672]], "relaxed_in": "r²SCAN+rVV10", "starting_structure": "a calculated one from the Alexandria database"}, "ground_state": {"method": "r²SCAN+rVV10", "program": "dft", "energy_above_hull_meV_per_atom": 24, "magnetic_order": "none"}, "notes_on_the_results": {"notes": ["In 10²¹ V/m², Vzz comes out as +0.05 (asymmetry 0.29) at Sb. That isn't given as a value, since it changes much with the k-points.", "At Bi, a coarser mesh of k-points changes the gradient by 10%.", "By Löwdin's projections, Bi's p orbital along the axis of Vzz holds 1.32 electrons, and the two across it 1.30 each on average. These counts move charge from anions to cations, so they compare only between sites with like neighbours, and to about 0.03 electron. In our tests an imbalance of under 0.2 electron followed the gradient poorly.", "At Y1, Y2, Y3, As1 and As2, a coarser mesh of k-points may change the gradient by up to a quarter, or by 0.04 × 10²¹ V/m² where it is small."]}, "run_times": {"this_property": ["r²SCAN+rVV10 single point with electric field gradients, 2 runs (12 atoms, 800 eV cutoff): 35 s (288 k-points) and 68 s (600 k-points) on 16 vCPUs (AMD EPYC).", "r²SCAN+rVV10 single point (12 atoms, 288 k-points): 28 s on 16 vCPUs (AMD EPYC).", "Together these used 35 vCPU-minutes."]}}